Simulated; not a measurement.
{"formula": "CaCrO(AsO4)", "space_group": "C2/c", "property": "Bader charges", "method": {"name": "r²SCAN+U (U = 1 eV on Cr), with Bader's analysis of the density", "program": "our DFT code", "known_error": "In our tests on over 100 crystals, our DFT code's and VASP's mean charges of an element differed by 0.01 e in the median, and by about 0.3 e at most, in perchlorates, where our DFT code's match a calculation with all the electrons."}, "notes": ["A Bader charge is not an oxidation state: in a salt it's usually smaller, and in an alloy it also counts how the atoms share the space.", "Our own script averages the atoms' charges, and gives any maximum of the density on a bond between two like atoms of a non-metal or metalloid to those atoms.", "The remaining notes are on the crystal's structure and ground state.", "In our tests on oxides, the gap in r²SCAN with a U missed measured ones by 0.5 eV on average, and was about as often too wide as too narrow.", "r²SCAN+U can choose the wrong magnetic order, or give one to a crystal that really has none."], "values": {"mean_charges_e": {"Ca": 1.64, "Cr": 1.92, "As": 2.81, "O": -1.27}, "mean_basin_volumes_Å3": {"Ca": 11.9, "Cr": 7.8, "As": 7.5, "O": 13.6}}, "structure": {"cell": {"a": 6.677, "b": 8.818, "c": 7.062, "beta": 113.59}, "sites": [["Ca", "4e", 0, 0.3224, 0.25], ["Cr", "4a", 0, 0, 0], ["As", "4e", 0, 0.681, 0.25], ["O", "4e", 0, 0.075, 0.25], ["O", "8f", 0.1094, 0.2115, 0.6162], ["O", "8f", 0.181, 0.4362, 0.9255]], "relaxed_in": "r²SCAN+U (U = 1 eV on Cr)", "starting_structure": "a calculated one from the Alexandria database"}, "ground_state": {"method": "r²SCAN+U", "program": "our DFT code", "energy_above_hull_meV_per_atom": 45, "magnetic_order": "antiferromagnetic"}, "run_times": {"this_property": ["Our DFT code, r²SCAN+U single point with Bader charges (32 atoms, 120 k-points, spin-polarised): 45 s on 16 vCPUs (AMD EPYC)."]}}